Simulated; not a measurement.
{"step": "CH2CHC(O)CHCHCCH* + O* → CHCHC(O)CHCHCCH* + OH*", "face": "Mo(110)", "about": "Part of a network of reactions for the thermal atomic layer deposition of Mo on itself. The slab was cut from the crystal at rev-vdW-DF2's lattice (a = 3.149 Å), and is 6.7 Å thick, with its lowest 50% of atoms held. In rev-vdW-DF2's tests of this slab with Cl, CO and an adatom, a finer k-mesh than the energies' moved an energy of adsorption by up to 0.03 eV (1.5%), a wider cell (where the site was the same) by 0.02 eV (0.8%), and more held layers by 0.02 eV (0.9%), where the percentages are of those energies' mean size. ", "method": "Plane-wave PAW DFT in our DFT code. rev-vdW-DF2 made the structures and vibrations, from starts that learned potentials proposed, and r²SCAN+rVV10, optB88-vdW and RPBE are single points on those structures. optB88-vdW is close kin to rev-vdW-DF2, so their agreement shows little, and RPBE has no dispersion, so it binds large fragments too weakly. A star marks what is adsorbed. Each fragment is alone in its cell on a clean face, where a film that grows is crowded and rough. Energies are electronic, with no zero-point energy unless they say so. The slab is Mo64, with its lowest 32 atoms held, in a cell of 1.12 nm² by 22.5 Å, with a dipole correction. Its k-mesh is 2×2 shifted for structures and 3×3 for energies, which are extrapolated from a Gaussian smearing of 0.2 eV. Each energy had a search for lower electronic states. rev-vdW-DF2's also tested for a magnet, and the other methods have spin only where it found one. Wavenumbers are with the slab held still, so by the reduced mass the stretch of a bond to one of its atoms is too low, by up to about half where that atom is much the lighter. Reactants and products are each at their lowest found, and apart, from runs that aren't among those timed here. Atoms count as bonded within 1.22 times the sum of their covalent radii plus 0.1 Å, and hollows of different stacking aren't told apart.", "search": "The learned potential PET-MAD began 18 scans and 40 guesses with the bonds half made, and refined the lowest, which it also tried at 24 other places. Another learned potential climbed from 32 copies of the lowest tops. DFT tried 2 of the lowest paths, and a lower one may exist. Moves between sites and conformers are taken to be faster than the step. One calculator jumped between all these structures, which is the likely cause of any warning on its trajectory's energy.", "known_errors": ["Against 15 barriers of small molecules on Ru, Rh, Ir and NiAl, derived from measurements (three are those of functionals that match molecular beams, one of them RPBE), the mean absolute error was 0.41 eV (46% of the mean size) in rev-vdW-DF2, 0.50 (55%) in r²SCAN+rVV10, 0.35 (39%) in optB88-vdW and 0.16 (18%) in RPBE. On average rev-vdW-DF2 put the 7 from the gas 0.56 eV (77%) too low, the 5 splittings on the surface 0.29 eV (31%) too low and the 3 recombinations 0.28 eV (22%) too high. In rev-vdW-DF2, 29 differences between them of over 0.2 eV (0.87 on average) were 58% off, and 86% had the right sign. So rev-vdW-DF2 missed our pass mark (0.2 eV and 25%, with differences under 50% off and 85% right in sign). RPBE met it. Trends between faces are barely tested. No measured case had a halogen, a precursor or a large ligand, or was on Mo or a silicide.", "A random 162 steps were searched again on PET-MAD alone, about three times as hard and from another seed. In rev-vdW-DF2 its top was over 0.1 eV lower (about 14% of a typical barrier) in 24, and that much higher in 11. Only 10 of the lower ones were converged saddles that lead to the products, and those were at most 0.5 eV lower.", "As a test of the program alone, VASP made r²SCAN+rVV10 single points on the same structures for 1099 steps of smaller fragments without spin. Its barriers differed from our DFT code's by a mean 0.004 eV (0.6% of their mean size), and by at most 0.03."], "outcome": "The top is a saddle that was converged on DFT's forces, with a negative curvature along its mode. DFT relaxations from its two sides gave the structures before and after it. Those could stop at 0.05 eV/Å, so either may be a shelf and no true minimum.", "top_above_the_reactants_eV": {"rev-vdW-DF2": 1.45, "r²SCAN+rVV10": 1.51, "optB88-vdW": 1.53, "RPBE": 1.51, "range": "0.08 eV, 5% of their mean size (0.08 eV without RPBE)"}, "reaction_energy_eV": {"rev-vdW-DF2": 0.48, "r²SCAN+rVV10": 0.5, "optB88-vdW": 0.55, "RPBE": 0.53, "range": "0.07 eV, 14% of their mean size (0.07 eV without RPBE)", "signs": "agree"}, "rates": {"about": "By transition-state theory, at kT/h over the highest in free energy of the top and the two sides, with no tunnelling, diffusion or count of equivalent paths. Where two fragments meet, a constant is per site, and is to be multiplied by both coverages. The adsorbate's atoms vibrate harmonically on a rigid slab, with imaginary modes and those under 50 cm⁻¹ raised to that, which understates the entropy of what is loosely bound.", "°C": [200, 300, 400], "forward": {"rev-vdW-DF2_zero_point_change_to_the_top_eV": -0.12, "rev-vdW-DF2_prefactor_over_the_top_at_300_°C_per_s": "4.8e+12", "log10_rate_constant_per_s": {"rev-vdW-DF2": [-1.5, 1.0, 2.7], "r²SCAN+rVV10": [-2.2, 0.4, 2.3], "optB88-vdW": [-2.4, 0.3, 2.2], "RPBE": [-2.2, 0.4, 2.3], "range": [0.9, 0.7, 0.5], "range_without_RPBE": [0.9, 0.7, 0.5]}}, "backward": {"rev-vdW-DF2_zero_point_change_to_the_top_eV": -0.11, "rev-vdW-DF2_prefactor_over_the_top_at_300_°C_per_s": "8.1e+12", "log10_rate_constant_per_s": {"rev-vdW-DF2": [3.8, 5.4, 6.5], "r²SCAN+rVV10": [3.3, 5.0, 6.1], "optB88-vdW": [3.6, 5.3, 6.4], "RPBE": [3.7, 5.3, 6.4], "range": [0.5, 0.4, 0.4], "range_without_RPBE": [0.5, 0.4, 0.4]}}}, "in_rev-vdW-DF2": {"apart": {"CH2CHC(O)CHCHCCH*": "C to 3 Mo (×2); C to 2 Mo (×3); C to 1 Mo (×2); O to 2 Mo", "O*": "O to 3 Mo", "CHCHC(O)CHCHCCH*": "C to 3 Mo (×3); C to 1 Mo (×2); C to 2 Mo (×2); O to 2 Mo", "OH*": "O to 3 Mo"}, "along_the_path": {"before": {"eV_against_the_top_on_the_structures_mesh": -1.22, "parting_C12–H14_Å": 1.1, "forming_H14–O15_Å": 2.31, "bonded": "C to 3 Mo (×2); C to 1 Mo (×4); O to 2 Mo; C to 2 Mo; O to 3 Mo"}, "top": {"eV_against_the_top_on_the_structures_mesh": 0.0, "parting_C12–H14_Å": 1.57, "forming_H14–O15_Å": 1.2, "bonded": "C to 3 Mo (×3); C to 1 Mo (×4); O to 3 Mo (×2); H to 1 Mo"}, "after": {"eV_against_the_top_on_the_structures_mesh": -0.38, "parting_C12–H14_Å": 3.01, "forming_H14–O15_Å": 0.97, "bonded": "C to 3 Mo (×3); C to 1 Mo (×4); O to 3 Mo (×2); H to 1 Mo"}}, "at_the_top": {"bonds_to_the_slab_Å": {"C1–Mo(s)": [2.17, 2.33, 2.34], "C3–Mo(s)": [2.17, 2.21, 2.41], "C4–Mo(s)": [2.32], "C6–Mo(s)": [2.49], "C8–Mo(s)": [2.25], "O9–Mo(s)": [2.25, 2.28, 2.35], "C10–Mo(s)": [2.28], "C12–Mo(s)": [2.22, 2.29, 2.48], "H14–Mo(s)": [2.02], "O15–Mo(s)": [2.1, 2.13, 2.24]}, "own_bonds_Å": {"C1–C3": 1.42, "C3–C4": 1.44, "C4–C6": 1.42, "C6–C8": 1.47, "C8–O9": 1.38, "C8–C10": 1.42, "C10–C12": 1.47, "H14–O15": 1.2}, "bader_charge_e": -3.38, "bader_charges_e": {"C1": -0.58, "C3": -0.57, "C4": -0.1, "C6": -0.15, "C8": 0.38, "O9": -1.12, "C10": -0.11, "C12": -0.64, "O15": -1.13}, "work_function_eV": {"clean": 4.84, "with_it": 4.15}, "d_band_centre_of_the_bonded_atoms_when_clean_eV": -0.21, "largest_move_of_a_slab_atom_Å": 0.19, "wavenumbers_cm-1": "1355i 136 192 220 265 273 297 312 321 332 379 397 409 434 448 467 494 531 567 573 655 697 748 755 798 816 817 917 1030 1033 1071 1126 1135 1142 1225 1282 1355 1395 1415 1468 2574 2937 3017 3040 3045", "structure_Å": "C1 0.00 0.00 1.59; H2 -0.39 0.29 2.58; C3 1.04 -0.96 1.55; C4 2.02 -1.56 2.41; H5 2.68 -0.92 3.01; C6 2.29 -2.95 2.36; H7 3.23 -3.29 2.83; C8 1.33 -4.03 2.15; O9 1.90 -5.16 1.59; C10 -0.09 -4.02 2.26; H11 -0.55 -3.12 2.68; C12 -0.95 -5.06 1.66; H13 -0.77 -6.12 2.04; H14 -2.51 -5.08 1.82; O15 -3.62 -5.26 1.39; Mo(s) -0.39 -1.69 0.02; Mo(s) -1.25 0.89 0.06; Mo(s) 1.53 0.86 0.06; Mo(s) 2.46 -1.81 0.15; Mo(s) 0.50 -4.28 0.07; Mo(s) 1.62 -6.89 0.03; Mo(s) 3.41 -4.39 0.07; Mo(s) -1.10 -6.90 0.01; Mo(s) -2.18 -4.22 0.02; Mo(s) -3.93 -6.89 0.09; Mo(s) -4.94 -4.24 0.07"}}, "run_times": ["a search for a fragment's poses with the learned potential PET-MAD (78 atoms): 403 s on 16 vCPUs (Intel Xeon).", "a search for a step's saddles with the learned potential PET-MAD (79 atoms): 1,526 s on 16 vCPUs (AMD EPYC).", "rev-vdW-DF2 search for a saddle and its ends in our DFT code, with the learned potential PET-MAD choosing the steps (79 atoms): 592 s on 16 vCPUs (AMD EPYC).", "rev-vdW-DF2 relaxation of a slab in our DFT code (64 atoms): 29 s on 16 vCPUs (AMD EPYC).", "rev-vdW-DF2 single point on a slab in our DFT code, with a search for lower electronic states, 3 runs (64 to 79 atoms): 19 to 577 s each on 16 vCPUs (AMD EPYC, Intel Xeon).", "r²SCAN+rVV10 single point on a slab in our DFT code, with a search for lower electronic states, 2 runs (64 to 79 atoms): 123 to 175 s each on 16 vCPUs (AMD EPYC).", "optB88-vdW single point on a slab in our DFT code, with a search for lower electronic states, 2 runs (64 to 79 atoms): 37 to 48 s each on 16 vCPUs (AMD EPYC).", "RPBE single point on a slab in our DFT code, with a search for lower electronic states, 2 runs (64 to 79 atoms): 32 to 43 s each on 16 vCPUs (AMD EPYC).", "searches for saddles and their ends with a learned potential, and not DFT (79 atoms): 14 s on one shared H100.", "rev-vdW-DF2 force constants of an adsorbate by finite differences in our DFT code, 3 runs (79 atoms): 598 to 1,057 s each on 16 vCPUs (Intel Xeon)."]}